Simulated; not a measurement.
{"subject": "A step of wet etching: the Si–O bond of Si(CH₃)₂–O in the ring Si(CH₃)₂O(SiH₂O)₂, attacked in water by H₃O⁺ (hydrolysis), with 3 further water molecules", "context": "The cluster is a free molecule that stands for one site of a low-k organosilicate, with no lattice to hold it. The etchant is met in acid baths. Clusters and etchants are crossed systematically, so this needn't be a workable etch, and one step's rate isn't a film's etch rate.", "cluster_smiles": "C[Si:1]1(C)O[SiH2]O[SiH2][O:2]1", "etchant_smiles": "[OH3+:3]", "numbered_atoms": "1 is the centre, 2 leaves it, and 3 or an atom like it attacks. Protons on N, O, S and halogens are free to move, so the names are of the starting forms.", "total_charge": 1, "method": {"search": "A learned potential (OrbMol-v2), with a correction for the solvent that we fitted to DFT, searched at random for the complexes, intermediates and saddles, with protons passing directly or by way of the other molecules. It kept only paths on which the named etchant breaks the named bond, though a water may bind the centre too, and which leave the cluster's other bonds whole. So an attack by another of the molecules, on another bond or on a capping group may be faster. Most of that search ran on a quicker network that we taught to copy the potential, which then refined the lowest. All structures are closed shells, so no path by way of radicals, or of the solid's own electrons and holes, was searched.", "structures_and_vibrations": "B3LYP-D4 in PySCF, in a C-PCM continuum of water with SMD's radii (but at least 2 Å for metals), then converged the lowest candidates, followed each saddle downhill to both its ends by relaxations in short steps, and gave the vibrations, by differences of its forces. Its basis is def2-SVP on H to F, and def2-TZVP on heavier atoms without the main groups' f functions, with diffuse functions on N, chalcogens and halogens. Every structure, vibration and energy here is from DFT or beyond. ", "energies": "Final energies are single points by PySCF, in the def2-TZVPD basis with density fitting, in SMD's continuum of water at 25 °C, with SMD18's radii for Br and I and at least 2 Å for each metal. Elements past Kr have def2's scalar-relativistic core potentials, and there is no other relativity, no spin–orbit coupling and no counterpoise correction. The second continuum is C-PCM, with 1.2 times the van der Waals radii (1.32 Å for H, and at least 2.4 Å for metals) and no surface tensions. The values in a vacuum are on the same structures. There most ions with two or more negative charges don't bind their last electrons, which only the basis holds in. CCSD(T) is a composite estimate of its basis limit in a vacuum, with ωB97M-V's solvation energy added: Hartree–Fock in quadruple zeta, MP2's correlation extrapolated from triple and quadruple zeta (both by PySCF), and Psi4's DLPNO-CCSD(T) less its local MP2 in triple zeta, with its normal cut-offs, but for a tight one on pairs and looser ones on triples. The bases are jun-cc-pV(n+d)Z for H, B to F and Al to Cl, cc-pwCVnZ for the d block, and aug-cc-pwCVnZ less its highest diffuse shell for the heavier p block, with core potentials from Cu on. The d block's outer cores and the heavier p block's d shells are correlated, and other cores are frozen. On 14 small reactions of ours, the local approximation was 0.014 eV (0.6% of their mean size) from canonical CCSD(T) on average, and at most 0.04 eV (3%), and bound every complex a little too weakly.", "charges_and_bond_orders": "Charges, Wiberg's bond orders (both in intrinsic atomic orbitals) and frontier levels are ωB97M-V's in SMD. Atoms are numbered by their lines in that point's own structure, and angles are in degrees.", "free_energies": "A free energy adds to each method's energy the zero-point and thermal terms of a rigid rotor and harmonic oscillator, with Grimme's free-rotor entropy for soft modes, at 1 mol/L. Each state is the lowest arrangement that was found for it, with no symmetry number or entropy of conformers, so values are for one bond. Changes of conformer and of hydrogen bonds, the moves of protons away from an intermediate's centre or within the reactants' and products' complexes, and a metal's uptake of water are all taken to be fast.", "barriers_and_rates": "The barrier is the largest rise in free energy along the path, from the separate reactants, their complex, or any intermediate that is reached before that rise's top. B3LYP-D4, with estimated thermal terms, judges which minima off the path are so reached. But where such a minimum seemed deep enough to raise the barrier, and its way in lay within about 30 kJ/mol of that top, ωB97M-V at 25 °C settles it for all methods. Every method's barrier is along the path that is lowest by ωB97M-V, which needn't be its own lowest. Rates are Eyring's, with no tunnelling or recrossing. The continuum is that of pure water at 25 °C at every temperature, which is a rough stand-in for a hot or concentrated bath, and its own entropy is counted in the energy. Bringing molecules together costs a gas's entropy here, so a barrier from the separate reactants probably grows too fast with temperature, by roughly 15 kJ/mol in 100 K, and these rates give no reliable activation energy."}, "known_errors": "These calculations missed their check against measurements, in every method. On 31 measured rates of molecules in water, ωB97M-V's barriers are 13 kJ/mol (17%) off on average, which is over a hundredfold in rate. It orders 49 of 53 clearly different pairs of molecules' rates rightly, but its differences are about as far off as the measured ones are large. Against 19 etch rates of Si, Ge and their compounds, each taken as one site's barrier, it's 27 kJ/mol (30%) off, and orders only 16 of 21 clear pairs rightly, so it doesn't predict selectivities. Its 22 activation energies are 30 kJ/mol (51%) too low on average. No molecule tested an oxidation, fluoride's attack on Si, or any bond of Si or Ge but Si–O, and nothing tested HfO₂, ZrO₂, a low-k film or any III–V compound but AlN. For Si–O bonds, ωB97M-V's barriers are 13 kJ/mol (19%) too high on average for four methylsiloxanes with H₃O⁺ and OH⁻, but 30 (30%) too low against six etch rates of silica. H₃O⁺ has to stay beside the bond, and one of its own few waters attacks, so its barrier is probably higher than in a bath. Water's own path also runs in such a bath, so a barrier above water's doesn't mean that this etchant slows the step. In our own tests, three new searches in place of the one, with an earlier and less thorough way of following them up, moved 102 barriers by 4 kJ/mol (6%) on average, 13 of them by over 10, and by at most 26. Converging and vibrating the structures again in a triple-zeta basis on every atom moved 21 smaller cases' barriers by 1.2 kJ/mol (1.4%) on average, and by at most 4. The forces leave out the grid's response. Adding it, on a finer grid, moved 34 structures' free energies by 0.3 kJ/mol on average (0.4% of a typical barrier), and by at most 3.", "separate_reactants": {"about": "The zero of every level is the cluster alone at 1 mol/L, and the etchant together with its waters at 1 mol/L, each in the continuum.", "cluster": {"centre": "Si2", "centre's_charge": 1.73, "centre's_neighbours": [{"atoms": "Si2–O8", "group": "O(Si), which leaves", "length_ang": 1.667, "bond_order": 0.7, "charge": -1.01, "hydrogen_bonds_accepted": 0}, {"atoms": "Si2–C1", "group": "CH₃", "length_ang": 1.846, "bond_order": 0.82, "charge": -0.93, "angle_from_the_leaving_atom": 109}, {"atoms": "Si2–C3", "group": "CH₃", "length_ang": 1.847, "bond_order": 0.82, "charge": -0.93, "angle_from_the_leaving_atom": 109}, {"atoms": "Si2–O4", "group": "O(Si)", "length_ang": 1.668, "bond_order": 0.7, "charge": -1.01, "hydrogen_bonds_accepted": 0, "angle_from_the_leaving_atom": 105}], "highest_filled_eV": -10.246, "lowest_empty_eV": 0.933}, "etchant_with_its_waters": {"molecules": "H₃O⁺ + 3 H₂O", "highest_filled_eV": -12.24, "imaginary_modes_counted_as_real_per_cm": ["30i"]}}, "mechanism": "direct: no adduct of the new group was found to lie on the path", "lowest_path_found": [{"point": "the reactants' complex", "molecules": "Si₃C₂H₁₀O₃ + H₃O⁺ + 3 H₂O", "free_energy_at_25_C_kJ_per_mol": {"ωB97M-V": 36.3, "PBE0-D3(BJ)": 30.4, "r²SCAN-D4": 33.3, "LC-ωPBE-D3(BJ)": 33.5}, "energy_without_thermal_terms_by_ωB97M-V_kJ_per_mol": -31.3, "centre": "Si2", "centre's_charge": 1.7, "centre's_neighbours": [{"atoms": "Si2–O8", "group": "O(Si), which leaves", "length_ang": 1.68, "bond_order": 0.69, "charge": -1.0, "hydrogen_bonds_accepted": 1}, {"atoms": "Si2–C1", "group": "CH₃", "length_ang": 1.84, "bond_order": 0.86, "charge": -0.91, "angle_from_the_leaving_atom": 110}, {"atoms": "Si2–C3", "group": "CH₃", "length_ang": 1.846, "bond_order": 0.83, "charge": -0.92, "angle_from_the_leaving_atom": 109}, {"atoms": "Si2–O4", "group": "O(Si)", "length_ang": 1.68, "bond_order": 0.69, "charge": -1.0, "hydrogen_bonds_accepted": 1, "angle_from_the_leaving_atom": 103}]}, {"point": "saddle 1", "what": "Between the two ends of its descents, Si2–O12 forms, Si2–O8 breaks, H24 moves from O9 to O8 and H25 moves from O10 to O9.", "unstable_mode_per_cm": "495i", "that_mode_mostly_changes": ["O9–H24", "O8–H24"], "free_energy_at_25_C_kJ_per_mol": {"ωB97M-V": 100.3, "PBE0-D3(BJ)": 102.6, "r²SCAN-D4": 99.3, "LC-ωPBE-D3(BJ)": 103.5, "ωB97M-V in C-PCM": 101.0}, "energy_without_thermal_terms_by_ωB97M-V_kJ_per_mol": 37.7, "centre": "Si2", "centre's_charge": 1.65, "centre's_neighbours": [{"atoms": "Si2–O8", "group": "OH(Si), which leaves", "length_ang": 1.902, "bond_order": 0.41, "charge": -0.9, "hydrogen_bonds_accepted": 0}, {"atoms": "Si2–C1", "group": "CH₃", "length_ang": 1.862, "bond_order": 0.84, "charge": -0.89, "angle_from_the_leaving_atom": 92}, {"atoms": "Si2–C3", "group": "CH₃", "length_ang": 1.861, "bond_order": 0.84, "charge": -0.89, "angle_from_the_leaving_atom": 91}, {"atoms": "Si2–O4", "group": "O(Si)", "length_ang": 1.651, "bond_order": 0.73, "charge": -1.0, "hydrogen_bonds_accepted": 0, "angle_from_the_leaving_atom": 96}, {"atoms": "Si2–O12", "group": "OH₂", "length_ang": 2.127, "bond_order": 0.28, "charge": -0.71, "hydrogen_bonds_accepted": 0, "angle_from_the_leaving_atom": 177}], "other_changing_bonds": [{"atoms": "O8–H24", "length_ang": 1.166, "bond_order": 0.46}, {"atoms": "O9–H24", "length_ang": 1.262, "bond_order": 0.37}]}, {"point": "the products' complex", "molecules": "Si₃C₂H₁₂O₄ + H₃O⁺ + 2 H₂O", "energy_without_thermal_terms_by_ωB97M-V_kJ_per_mol": -29.6, "centre": "Si2", "centre's_charge": 1.7, "centre's_neighbours": [{"atoms": "Si2–O8", "group": "OH(Si), which leaves", "length_ang": 3.739, "bond_order": 0, "charge": -0.89, "hydrogen_bonds_accepted": 1}, {"atoms": "Si2–C1", "group": "CH₃", "length_ang": 1.843, "bond_order": 0.85, "charge": -0.92}, {"atoms": "Si2–C3", "group": "CH₃", "length_ang": 1.85, "bond_order": 0.83, "charge": -0.92}, {"atoms": "Si2–O4", "group": "O(Si)", "length_ang": 1.674, "bond_order": 0.69, "charge": -1.0, "hydrogen_bonds_accepted": 1}, {"atoms": "Si2–O9", "group": "OH", "length_ang": 1.676, "bond_order": 0.71, "charge": -0.86, "hydrogen_bonds_accepted": 1}]}], "barrier": {"range_over_the_methods_kJ_per_mol": 4.2, "that_range_as_percent_of_ωB97M-V's_barrier": 4, "by_ωB97M-V_it_runs": "from the separate reactants to saddle 1", "its_parts_by_ωB97M-V_kJ_per_mol": {"energy_in_a_vacuum": 7.8, "the_continuum": 29.8, "zero_point_energy": 5.8, "thermal_enthalpy": -2.7, "minus_T_times_entropy": 59.6}, "the_same_rise_by_the_structures'_B3LYP-D4_kJ_per_mol": 106.0}, "rates": [{"celsius": 25, "barrier_by_ωB97M-V_kJ_per_mol": 100.3, "log10_of_the_rate_per_second_with_1_mol_per_L_of_etchant": {"ωB97M-V": -4.8, "PBE0-D3(BJ)": -5.2, "r²SCAN-D4": -4.6, "LC-ωPBE-D3(BJ)": -5.3, "ωB97M-V in C-PCM": -4.9}, "log10_of_the_dilute_rate_constant_from_the_separate_reactants_by_ωB97M-V_L_per_mol_s": -4.8}, {"celsius": 80, "barrier_by_ωB97M-V_kJ_per_mol": 111.1, "log10_of_the_rate_per_second_with_1_mol_per_L_of_etchant": {"ωB97M-V": -3.6, "PBE0-D3(BJ)": -3.9, "r²SCAN-D4": -3.4, "LC-ωPBE-D3(BJ)": -4.0, "ωB97M-V in C-PCM": -3.7}}, {"celsius": 160, "barrier_by_ωB97M-V_kJ_per_mol": 126.4, "log10_of_the_rate_per_second_with_1_mol_per_L_of_etchant": {"ωB97M-V": -2.3, "PBE0-D3(BJ)": -2.6, "r²SCAN-D4": -2.2, "LC-ωPBE-D3(BJ)": -2.7, "ωB97M-V in C-PCM": -2.4}}], "net_reaction": {"about": "That bond's reaction with the neutral reagent, between separate molecules in the continuum with no explicit water, each at 1 mol/L but for water, which is pure. Against eight measured equilibria, ωB97M-V's net reactions are 28 kJ/mol (109%) too favourable for the four in which HF replaces a borate's OH, and 6 (47%) off on average for the rest.", "smiles": "C[Si]1(C)O[SiH2]O[SiH2]O1 + O >> C[Si](C)(O)O[SiH2]O[SiH2]O", "free_energy_at_25_C_kJ_per_mol": {"ωB97M-V": 13.0, "PBE0-D3(BJ)": 10.1, "r²SCAN-D4": 8.2, "LC-ωPBE-D3(BJ)": 14.8, "CCSD(T)": 16.1, "ωB97M-V in C-PCM": 11.7}, "energy_without_thermal_terms_by_ωB97M-V_kJ_per_mol": -16.3}, "other_saddles_or_held_points": {"about": "These are the structures' own B3LYP-D4 energies, with no thermal terms, above the reactants' complex. None is on the paths above.", "list": [{"between": ["the reactants' complex", "an adduct"], "is_a_saddle": true, "energy_kJ_per_mol": 91.9, "changing_bonds_ang": ["Si–O 2.28", "O–H 1.08", "O–H 1.39"]}, {"between": ["the products' complex", "an adduct"], "is_a_saddle": true, "energy_kJ_per_mol": 95.6, "changing_bonds_ang": ["Si–O 2.26"]}]}, "starts_in_the_search": 9429, "series": ["Si(CH₃)₂ in a ring of O and SiH₂, in which what changes is the ring's size", "Si(CH₃)₂–O in the ring Si(CH₃)₂O(SiH₂O)₂ with each etchant"], "structures_ang": {"the separate cluster": ["C -1.811 -0.753 -1.315", "Si -0.518 -0.552 -0.012", "C -0.571 -1.838 1.313", "O 0.989 -0.556 -0.724", "Si 2.221 0.526 -0.805", "O 1.743 1.873 0.025", "Si 0.340 2.256 0.810", "O -0.658 0.959 0.678", "H -1.728 0.039 -2.076", "H -2.819 -0.704 -0.870", "H -1.705 -1.729 -1.816", "H -0.432 -2.843 0.882", "H 0.223 -1.665 2.058", "H -1.544 -1.819 1.831", "H 2.480 0.889 -2.212", "H 3.427 -0.033 -0.163", "H -0.276 3.431 0.163", "H 0.639 2.521 2.232"], "the reactants' complex": ["C 2.329 -0.251 -1.056", "Si 0.568 -0.627 -1.435", "C 0.271 -1.436 -3.067", "O -0.078 -1.587 -0.217", "Si -1.663 -1.772 0.227", "O -2.455 -0.426 -0.307", "Si -1.966 0.952 -1.070", "O -0.341 0.783 -1.343", "O 0.975 2.653 0.331", "O 0.602 1.237 2.443", "O -1.937 1.214 2.928", "O 1.388 -1.195 2.179", "H 2.921 -1.181 -1.066", "H 2.441 0.224 -0.071", "H 2.741 0.426 -1.821", "H -0.803 -1.628 -3.226", "H 0.629 -0.792 -3.888", "H 0.805 -2.398 -3.124", "H -1.731 -1.850 1.697", "H -2.245 -2.961 -0.423", "H -2.174 2.118 -0.193", "H -2.693 1.079 -2.347", "H 0.612 2.110 -0.400", "H 1.913 2.778 0.119", "H 0.781 1.785 1.594", "H 0.941 0.276 2.317", "H -0.405 1.209 2.603", "H -2.460 1.699 2.269", "H -2.322 0.323 2.948", "H 2.349 -1.269 2.070", "H 1.005 -1.495 1.328"], "saddle 1": ["C -0.671 -1.382 0.792", "Si -0.181 -0.319 -0.657", "C 1.333 0.746 -0.849", "O -1.098 -0.533 -2.012", "Si -2.424 0.031 -2.779", "O -2.932 1.362 -1.943", "Si -2.368 2.129 -0.608", "O -1.170 1.156 0.024", "O -0.204 1.722 2.178", "O 1.942 0.244 2.629", "O 2.643 -1.852 0.797", "O 1.016 -1.914 -1.394", "H -0.400 -2.439 0.673", "H -0.206 -1.010 1.716", "H -1.762 -1.309 0.922", "H 2.226 0.211 -1.193", "H 1.567 1.253 0.098", "H 1.091 1.531 -1.585", "H -3.495 -0.984 -2.761", "H -2.074 0.430 -4.156", "H -1.799 3.437 -0.987", "H -3.444 2.270 0.391", "H -0.828 1.508 2.892", "H -0.730 1.438 1.067", "H 0.619 1.161 2.344", "H 2.742 0.784 2.717", "H 2.170 -0.448 1.968", "H 2.617 -2.661 1.334", "H 3.582 -1.736 0.577", "H 0.545 -2.757 -1.508", "H 1.693 -2.071 -0.686"], "the products' complex": ["C 0.314 -0.655 3.146", "Si -0.432 -0.859 1.474", "C -1.776 -2.123 1.338", "O 0.789 -1.234 0.393", "Si 0.955 -2.005 -1.053", "O -0.097 -1.392 -2.143", "Si -1.366 -0.489 -2.649", "O -1.588 0.816 -1.662", "O -1.004 0.648 1.016", "O 2.762 0.894 0.666", "O 0.104 2.960 -1.877", "O 0.777 2.501 0.609", "H 0.760 -1.603 3.487", "H -0.452 -0.351 3.878", "H 1.104 0.113 3.132", "H -2.587 -1.894 2.048", "H -1.387 -3.127 1.572", "H -2.210 -2.150 0.325", "H 0.672 -3.445 -0.886", "H 2.332 -1.759 -1.520", "H -2.599 -1.293 -2.549", "H -1.081 -0.044 -4.028", "H -0.290 3.825 -2.081", "H -1.396 0.699 0.109", "H 0.048 1.835 0.860", "H 3.355 0.931 -0.102", "H 2.265 0.055 0.571", "H 0.819 2.840 -2.524", "H -1.012 1.609 -1.801", "H 0.576 2.757 -0.350", "H 1.644 1.941 0.601"]}, "run_times": ["search by a learned potential (OrbMol-v2) plus a model of solvation (31 atoms): 684 s on 32 vCPUs (AMD EPYC).", "convergence of saddles, with the descents to their ends, by B3LYP-D4 in C-PCM water, in PySCF, 3 runs (31 atoms): 613 to 905 s each on 16 vCPUs (AMD EPYC).", "relaxation of the lowest candidates by B3LYP-D4 in C-PCM water, in PySCF, 2 runs (31 atoms): 492 to 705 s each on 16 vCPUs (AMD EPYC, Intel Xeon).", "vibrations by B3LYP-D4 in C-PCM water, in PySCF, 3 runs (31 atoms): 973 to 1,607 s each on 32 vCPUs (AMD EPYC).", "def2-TZVPD single points in PySCF, in four functionals in SMD water, and in ωB97M-V also in C-PCM and a vacuum, 5 runs (31 atoms): 583 to 782 s each on 8 vCPUs (AMD EPYC, Intel Xeon).", "search by a learned potential (OrbMol-v2) plus a model of solvation, 3 runs (13 to 21 atoms): 29 to 310 s each on 16 vCPUs (AMD EPYC).", "relaxation of the lowest candidates by B3LYP-D4 in C-PCM water, in PySCF, 2 runs (18 to 21 atoms): 38 to 240 s each on 8 vCPUs (AMD EPYC).", "vibrations by B3LYP-D4 in C-PCM water, in PySCF, 2 runs (18 to 21 atoms): 244 to 471 s each on 16 vCPUs (AMD EPYC).", "relaxation of the lowest candidates by B3LYP-D4 in C-PCM water, in PySCF, 2 runs (3 to 13 atoms): 17 to 107 s each on 4 vCPUs (AMD EPYC).", "vibrations by B3LYP-D4 in C-PCM water, in PySCF, 2 runs (3 to 13 atoms): 7 to 149 s each on 4 vCPUs (AMD EPYC, Intel Xeon).", "search by a learned potential (OrbMol-v2) plus a model of solvation (3 atoms): 10 s on 4 vCPUs (AMD EPYC).", "def2-TZVPD single points in PySCF, in four functionals in SMD water, and in ωB97M-V also in C-PCM and a vacuum, 4 runs (3 to 21 atoms): 18 to 446 s each on 4 vCPUs (AMD EPYC)."]}